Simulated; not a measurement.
{"formula": "Ti2NiPtCu2Al2", "space_group": "P-4m2", "property": "electric field gradients and quadrupole couplings", "method": {"name": "r²SCAN", "program": "our DFT code", "known_error": "These runs use's own PAW data, which differ from the ground state's."}, "notes": ["The gradients are for atoms at rest. Vzz is the tensor's principal value of largest size. A coupling is the size of eQVzz/h, for the isotope's tabulated quadrupole moment Q (Stone, IAEA, INDC(NDS)-0833, 2021). A site's number counts its element's sites in the structure's order.", "Spin–orbit coupling is left out, which can move the gradients at and beside Pt. In our tests it moved some heavy elements' by next to nothing, and Bi's in Bi₂Se₃ by over half.", "We haven't compared a gradient at Pt with measurement, so the known error doesn't cover it."], "structure": {"cell": {"a": 4.224, "c": 6.095}, "sites": [["Ti", "2g", 0, 0.5, 0.2377], ["Ni", "1a", 0, 0, 0], ["Pt", "1c", 0.5, 0.5, 0.5], ["Cu", "1b", 0.5, 0.5, 0], ["Cu", "1d", 0, 0, 0.5], ["Al", "2g", 0, 0.5, 0.7588]], "relaxed_in": "r²SCAN", "starting_structure": "a calculated one from the Open Quantum Materials Database"}, "values": {"sites": {"Ti": {"Vzz_1e21_V_per_m2": -0.96, "asymmetry": 0.65, "isotope": "49Ti", "quadrupole_coupling_size_MHz": 5.71, "highest_NQR_line_MHz": 1.17}, "Ni": {"Vzz_1e21_V_per_m2": 0.46, "asymmetry": 0.0, "isotope": "61Ni", "quadrupole_coupling_size_MHz": 1.82, "highest_NQR_line_MHz": 0.91}, "Pt": {"Vzz_1e21_V_per_m2": -2.15, "asymmetry": 0.0, "Vzz_axis": "along c"}, "Cu1": {"Vzz_1e21_V_per_m2": 0.86, "asymmetry": 0.0, "isotope": "63Cu", "quadrupole_coupling_size_MHz": 4.59, "highest_NQR_line_MHz": 2.29}, "Cu2": {"Vzz_1e21_V_per_m2": 0.28, "asymmetry": 0.0, "isotope": "63Cu", "quadrupole_coupling_size_MHz": 1.48, "highest_NQR_line_MHz": 0.739}, "Al": {"Vzz_1e21_V_per_m2": 0.2, "asymmetry": 0.13, "isotope": "27Al", "quadrupole_coupling_size_MHz": 0.697, "highest_NQR_line_MHz": 0.209}}}, "ground_state": {"method": "r²SCAN", "program": "our DFT code", "energy_above_hull_meV_per_atom": 6, "magnetic_order": "none"}, "notes_on_the_results": {"notes": ["By Löwdin's projections in our DFT code, Pt's d orbitals hold 8.97 electrons, and dxy + dx²−y² − (dxz + dyz)/2 − dz² is 0.00, with z along the axis of Vzz. These counts move charge from anions to cations, so they compare only between sites with like neighbours, and to about 0.03 electron. A positive imbalance makes Vzz more positive, but uneven p orbitals, which aren't counted, often outweigh it.", "The gradient at Pt is what is left of large parts that cancel.", "The gradient at Ni is less sure than the known error says. In our repeats of gradients over 0.3 × 10²¹ V/m² that passed our other checks, our DFT code's and VASP's sizes differed by over a quarter at 17 of 48 sites of Ni, against 4% of the sites of most other elements.", "At Ti, Ni, Cu1, Cu2 and Al, a coarser mesh of k-points may change the gradient by up to a quarter, or by 0.04 × 10²¹ V/m² where it is small."]}, "run_times": {"this_property": ["Our DFT code, r²SCAN single point with electric field gradients (8 atoms, 3,528 k-points): 1.9 min on 4 vCPUs (Intel Xeon).", "Our DFT code, r²SCAN single point with electric field gradients on a coarser k-mesh as a check (8 atoms, 1,694 k-points): 20 s on 4 vCPUs (Intel Xeon).", "Our DFT code, r²SCAN single point (8 atoms, 810 k-points): 40 s on 4 vCPUs (AMD EPYC).", "Together these used 12 vCPU-minutes."]}}